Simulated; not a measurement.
{"formula": "Ba4NiO6", "space_group": "R-3c", "property": "band gap under pressure", "method": {"name": "r²SCAN+U (U = 2.4 eV on Ni), from cells of slightly less and more volume with the shape and atoms relaxed, at 0 K", "program": "dft", "known_error": "In our tests of r²SCAN on nine mostly stiff crystals without moments, the gap's dE/d ln V was on average 1.0 eV from the measured one and its dE/dP 7 meV per GPa, though a soft crystal's error per GPa can be many times that."}, "notes": ["The remaining notes are on the crystal's structure and ground state.", "In a compound of low-spin Fe, Co or Ni without moments, the gap in r²SCAN+U can be too wide as well as too narrow."], "caution": "Some of these results are doubtful; see the notes after them.", "structure": {"cell": {"a": 10.082, "c": 12.657}, "sites": [["Ba", "6a", 0, 0, 0.25], ["Ba", "18e", 0.3706, 0, 0.25], ["Ni", "6b", 0, 0, 0], ["O", "36f", 0.0187, 0.1688, 0.4105]], "relaxed_in": "r²SCAN+U (U = 2.4 eV on Ni)", "starting_structure": "a guess, made by putting other elements into another crystal's structure, and relaxing or resizing it with learned potentials"}, "values": {"gap_slope_with_pressure_meV_per_GPa": -2.6, "gap_slope_with_log_volume_eV": 0.21, "least_direct_gap_slope_with_log_volume_eV": 0.21, "hydrostatic_bulk_modulus_GPa": 80.8}, "ground_state": {"method": "r²SCAN+U", "program": "dft", "energy_above_hull_meV_per_atom": 57, "band_gap_eV": 1.38, "magnetic_order": "none"}, "notes_on_the_results": {"notes": ["With 2% less and more volume (steps of 0.02 in ln V), and the shape and atoms relaxed, the pressure changes by +1.71 and −1.52 GPa, which is a bulk modulus of 80.8 GPa. Each 1% of volume changes a by 0.36% and c by 0.28%.", "The r²SCAN+U gap changes by −4 meV when squeezed and by +5 meV when stretched, so dE/d ln V is 0.21 eV and dE/dP is −2.6 meV per GPa.", "The gap stays direct, so the least direct gap has nearly the same slope.", "A slope of under 1 eV in the volume is within the method's error, so even its sign is unsure."]}, "run_times": {"this_property": ["r²SCAN+U relaxation in a fixed cell, 5 runs (22 atoms, 108 k-points): from 11 s (1 step) to 24 s (4 steps) on 16 vCPUs (AMD EPYC), summing to 78 s.", "r²SCAN+U single point with band energies, 3 runs (22 atoms, 108 k-points, bands at 24 k-points): 11 to 12 s each on 16 vCPUs (AMD EPYC), summing to 35 s.", "Together these used 30 vCPU-minutes."]}}